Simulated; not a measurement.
{"formula": "NaCr2AmO8", "space_group": "I-4m2", "property": "relaxed structure and formation energy", "method": {"name": "r²SCAN", "program": "dft", "known_error": "On compounds of Pa to Cm in our tests, with or without rVV10, it missed over 50 measured formation enthalpies by 0.07 to 0.08 eV per atom and 147 volumes by 2.2% on average."}, "notes": ["DFT took every step of the relaxation. No distortion of lower symmetry was looked for, except any that an order of spins or orbitals brings, so the crystal may be unstable against one.", "The values with spin–orbit coupling rest on a further run, with no atom moved and the spins started along c. All the others leave it out. With Pa to Cm we haven't tested the coupling's effect on the formation energy against measurement, and it can differ much between functionals and between programs.", "The hull is built from a list of measured and predicted phases of these elements, in the same method. Most of those were relaxed by a learned potential and then loosely by DFT, which in a few left the potential's cell as it was.", "In our tests the cohesive energies of 22 transition metals missed by 0.4 eV per atom on average, and a compound carries its elements' errors in proportion.", "In our tests the cohesive energies of Th to Cm missed by up to 1 eV per atom.", "The density takes Am's mass number as 243.", "A label such as Cr1 counts that element's sites, in the structure's order.", "Our list of phases has no other structure of this formula, so none was compared.", "Nearly all the compounds of Am from which the hull is built are copies of like elements' compounds, so a missing competing phase is likelier than usual.", "A partly filled 5f shell has several states in r²SCAN, and a calculation can end in one that is up to 0.1 eV per atom above the lowest, with another gap and another ranking of the magnetic orders. In our tests against measurement, r²SCAN bound trivalent americium too weakly, by about 0.8 eV for each Am atom, and tetravalent by 0.4. So it can make americium divalent where it really isn't.", "The moments on americium are the spins alone, without the orbital moment. In trivalent americium, the usual kind, the orbital moment cancels the spin, so americium may really have no moment.", "Americium has no stable isotope, so this crystal is radioactive.", "Its two gaps alone don't show whether spin–orbit coupling has inverted the bands.", "With spin–orbit coupling a gap in r²SCAN is usually too narrow, unless the bands are inverted, so it needn't be nearer the real one than the gap without.", "r²SCAN can choose the wrong magnetic order, or give one to a crystal that really has none."], "caution": "Some of these results are doubtful; see the notes after them.", "values": {"formation_energy_eV_per_atom": -2.269, "energy_above_hull_meV_per_atom": 0, "cohesive_energy_eV_per_atom": 5.02, "band_gap_eV": 0.58, "gap_is_direct": false, "least_direct_gap_eV": 0.62, "density_g_per_cm3": 5.01, "volume_Å3_per_atom": 13.76, "magnetic_order": "ferromagnetic", "kind_of_order_is_decided_in_this_method": false, "net_moment_μB_per_formula_unit": 6.0, "formation_energy_with_spin_orbit_eV_per_atom": -2.284, "band_gap_with_spin_orbit_eV": 0.26, "dimensions_of_bonding": 3, "is_polar": false, "nearest_neighbours_Å": {"Cr–O": 1.64, "Am–O": 2.38, "Na–O": 2.4}, "neighbours": {"Na": "8 O (4 at 2.40 and 4 at 2.54 Å) [distorted NaO₈ triangular dodecahedron]", "Cr1": "4 O at 1.64 Å [CrO₄ tetrahedron]", "Cr2": "4 O at 1.64 Å [CrO₄ tetrahedron, angles 103 to 113°]", "Am": "8 O (4 at 2.38 and 4 at 2.48 Å) [distorted AmO₈ triangular dodecahedron]", "O1": "1 Cr at 1.64 Å, 1 Am at 2.38 Å and 1 Na at 2.54 Å", "O2": "1 Cr at 1.64 Å, 1 Na at 2.40 Å and 1 Am at 2.48 Å"}, "shortest_distances_of_other_pairs_Å": {"Na–Cr": 3.14, "Cr–Am": 3.14, "Na–Am": 3.95, "Cr–Cr": 3.95}, "lowest_mixture_of_other_formulas": [{"formula": "Na2Cr2O7", "space_group": "P-1", "share_of_atoms": 0.367, "formation_energy_eV_per_atom": -1.956, "structure_is_from": "the Materials Project"}, {"formula": "Cr3Am2O12", "space_group": "Fddd", "share_of_atoms": 0.283, "formation_energy_eV_per_atom": -2.295, "structure_is_by_analogy": true}, {"formula": "NaCr3O8", "space_group": "C2/m", "share_of_atoms": 0.2, "formation_energy_eV_per_atom": -2.023, "structure_is_from": "the Materials Project"}, {"formula": "AmO2", "space_group": "Fm-3m", "share_of_atoms": 0.15, "formation_energy_eV_per_atom": -3.092}], "energy_above_that_mixture_meV_per_atom": -34}, "structure": {"cell": {"a": 7.248, "c": 6.288}, "sites": [["Na", "2a", 0, 0, 0], ["Cr", "2b", 0, 0, 0.5], ["Cr", "2c", 0, 0.5, 0.25], ["Am", "2d", 0, 0.5, 0.75], ["O", "8i", 0.1827, 0, 0.3456], ["O", "8i", 0.3231, 0, 0.9133]], "relaxed_in": "r²SCAN", "before_relaxation": {"source": "a guess, made by putting other elements into another crystal's structure, with its cell estimated from like compounds, by learned potentials and a fit to DFT's volumes", "space_group": "I-4m2", "cell": {"a": 7.337, "c": 6.291}, "sites": [["Na", "2a", 0, 0, 0], ["Cr", "2b", 0, 0, 0.5], ["Cr", "2c", 0, 0.5, 0.25], ["Am", "2d", 0, 0.5, 0.75], ["O", "8i", 0.1819, 0, 0.3464], ["O", "8i", 0.3244, 0, 0.9135]]}}, "notes_on_the_results": {"notes": ["Opposed spins lay about as low or lower in the rougher runs, and that order may not have been relaxed in the structure by which parallel spins then gained, so the kind of order isn't decided.", "Through its 8 O, Na shares edges with 2 Cr and 4 Am, and corners with 4 Cr. Through its 4 O, Cr1 shares edges with 2 Na, and corners with 4 Am. Through its 4 O, Cr2 shares edges with 2 Am, and corners with 4 Na. Through its 8 O, Am shares edges with 4 Na and 2 Cr, and corners with 4 Cr.", "The formation energy is relative to bcc Na, antiferromagnetic bcc Cr, distorted double hcp Am (antiferromagnetic in r²SCAN, unlike the real metal) and O₂ molecules.", "The relaxed crystal is itself among the listed phases, one built by analogy with a form of NaNdCr₂O₈.", "A distortion to a lower symmetry strains the crystal by up to 0.4% and shifts atoms by up to 0.02 Å, which is averaged out in the structure that is given.", "The band gap is indirect, from the zone-boundary point k = (0.5, 0.5, 0) to a point near k = (0.51, 0.49, 0.35). Both edges of the gap belong to the majority spin. The least direct gap within one spin lies at a point near k = (0.5, 0.5, 0.1). r²SCAN puts the filled 5f levels of americium too high and the empty ones too low, so the real gap may be much wider than r²SCAN's, as it was by 1.5 to 2 eV in our tests of three dioxides. Here k is in the reciprocal axes of the conventional cell."]}, "run_times": {"relaxation_and_ground_state": ["r²SCAN single point, 18 runs (12 atoms, spin-polarised): from 35 s (45 k-points) to 81 s (6×6×6 k-mesh) on 4 vCPUs (Intel Xeon), summing to 19 min.", "r²SCAN single point, 12 runs (spin-polarised): from 34 s (24 atoms, 108 k-points, light settings) to 1.9 min (24 atoms, 96 k-points, light settings) on 16 vCPUs, summing to 13 min.", "r²SCAN relaxation, 4 runs (spin-polarised): from 46 s (12 atoms, 6×6×6 k-mesh, 5 steps) to 3.1 min (24 atoms, 75 k-points, 6 steps) on 16 vCPUs, summing to 7.4 min.", "r²SCAN single point with band energies, 2 runs (12 atoms, 240 k-points, spin-polarised): 22 s (bands at 150 k-points) and 29 s (bands at 39 k-points) on 16 vCPUs.", "r²SCAN single point with band energies (12 atoms, 72 k-points, bands at 18 k-points, spin-polarised): 50 s on 4 vCPUs (Intel Xeon).", "r²SCAN+SOC single point with band energies, 2 runs (12 atoms, 72 k-points): 44 s (bands at 18 k-points) and 5.6 min (with a search for the band edges over many further k-points) on 16 vCPUs.", "Together these used 8.6 vCPU-hours."]}}